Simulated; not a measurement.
{"material": "amorphous Hf₆₅Al₂₀Si₁₅ oxynitride with 50% N", "nominal_atomic_percent": {"Al": 7.94, "Hf": 25.79, "N": 30.16, "O": 30.16, "Si": 5.95}, "how_its_cells_were_made": "The learned potential PET-MAD-S 1.6 cooled 6 melts of about 99 atoms (starting temperature 4400 to 4500 K) at 96 to 98 K/ps, with its pressure corrected to DFT's, to 45% of their starting temperature, and then to 300 K in a few ps. VASP, in r²SCAN+rVV10 without spin, then relaxed each glass's atoms and volume at 0 K. Springs kept the hot anions from pairing. So fast a quench leaves more disorder than a real glass has, and the composition may really crystallise or unmix.", "cell": "Number 5 of 6. One cell's values scatter about the glass's.", "atoms_in_the_cell": {"Al": 7, "Hf": 25, "N": 29, "O": 29, "Si": 6}, "structure": {"method": "A learned potential's quench, last relaxed in r²SCAN+rVV10 by our DFT code.", "cubic_cell_side_angstrom": 10.469, "positions_angstrom": {"Al": [[3.0, 3.94, 7.14], [0.0, 3.88, 8.53], [4.14, 5.73, 1.88], [1.83, 7.55, 4.6], [2.44, 1.1, 1.18], [2.21, 4.32, 0.49], [6.39, 7.32, 7.81]], "Hf": [[4.72, 3.05, 3.84], [4.04, 9.01, 6.45], [6.43, 4.42, 6.37], [4.68, 9.4, 9.54], [9.75, 1.48, 0.09], [4.8, 6.66, 4.61], [1.29, 1.21, 5.91], [0.04, 4.47, 5.61], [6.82, 7.28, 1.23], [3.85, 10.17, 3.48], [7.07, 0.93, 1.81], [9.64, 7.08, 3.6], [2.24, 6.63, 7.78], [7.03, 1.98, 8.6], [7.78, 4.1, 2.74], [7.8, 5.13, 9.58], [6.98, 9.4, 4.16], [1.4, 9.33, 8.78], [2.37, 8.07, 1.36], [4.81, 2.74, 0.76], [8.61, 1.55, 5.43], [0.12, 2.63, 3.06], [0.15, 9.94, 2.55], [8.58, 9.13, 10.01], [10.41, 6.41, 0.64]], "N": [[3.7, 4.87, 3.53], [2.28, 5.98, 1.59], [0.66, 1.38, 1.51], [1.04, 5.83, 4.25], [9.12, 5.23, 7.89], [3.76, 1.75, 2.4], [9.09, 3.48, 4.32], [2.79, 0.19, 9.73], [0.21, 8.0, 1.87], [1.34, 4.66, 7.27], [2.82, 2.04, 7.36], [5.82, 9.09, 7.71], [4.32, 4.75, 0.39], [4.54, 3.58, 6.16], [5.16, 8.72, 4.76], [7.93, 10.09, 5.87], [6.15, 2.86, 2.33], [5.9, 6.35, 6.34], [2.83, 2.66, 10.39], [2.23, 9.97, 2.19], [8.19, 7.97, 7.77], [6.12, 3.96, 8.77], [8.64, 7.04, 10.42], [7.85, 7.93, 3.04], [8.02, 0.19, 8.64], [6.06, 6.49, 9.42], [8.78, 10.43, 1.23], [3.29, 8.41, 8.3], [3.07, 7.16, 5.94]], "O": [[5.73, 10.12, 2.6], [8.81, 2.64, 1.69], [3.09, 7.87, 3.37], [6.62, 9.03, 0.16], [1.41, 3.04, 4.71], [7.21, 5.17, 1.09], [8.73, 3.08, 9.43], [2.77, 10.21, 5.27], [5.29, 1.21, 7.76], [0.87, 10.3, 7.19], [6.05, 1.38, 10.42], [0.68, 4.69, 10.06], [4.7, 1.29, 5.08], [1.5, 3.82, 2.19], [10.17, 2.38, 6.56], [9.33, 6.41, 5.61], [0.7, 2.15, 9.03], [7.69, 0.91, 3.71], [3.67, 5.18, 8.35], [9.51, 5.5, 2.29], [10.44, 0.87, 4.24], [4.19, 8.19, 0.55], [10.44, 10.01, 9.92], [1.42, 7.51, 9.94], [0.41, 7.48, 7.52], [5.43, 6.66, 2.57], [6.38, 4.47, 4.34], [7.38, 2.57, 6.65], [0.4, 8.59, 4.35]], "Si": [[2.33, 1.74, 9.06], [9.36, 6.84, 7.23], [2.05, 5.1, 3.11], [7.52, 9.57, 7.4], [4.43, 1.92, 6.6], [5.01, 5.15, 9.35]]}}, "density": {"method": "The volume that VASP's r²SCAN+rVV10 gave after the learned potential's quench.", "known_error": "It was 4% from the measured density (root mean square) in 45 oxide glasses and dense films.", "g_per_cm3": 8.23}, "thermal_conductivity": {"method": "Calculated by the harmonic theory of Allen and Feldman, in r²SCAN+rVV10 without spin, by our plane-wave PAW DFT code. That relaxed the cell's atoms again at its volume, to 0.003 eV/Å, and found its force constants by perturbation theory, at 500 eV and Γ. They were interpolated to 4×4×4 wavevectors, with the long-ranged forces of the Born charges. A mode's diffusivity sums its couplings to the others by the heat flux, and we gave that sum's delta function a Gaussian's standard deviation of 1.3 meV, which is four spacings of the lower half of the modes. The modes have Bose–Einstein statistics, and the structure is frozen at every temperature. Anharmonicity, the long free paths of sound waves, any electrons' heat and a film's interfaces are left out.", "known_error": "It usually reads low, and it failed its check on films. For about 55 bulk oxide glasses at room temperature, it gave a median 0.8 of the measured value, and 0.65 to 1.1 for eight in ten. About a quarter of those were measured as diffusivities, which we multiplied by our own heat capacities. For 19 oxide and nitride films the median was 0.8 too, but that range was 0.5 to 1.6, and it predicted the changes between one laboratory's films no better than assuming none. In–Zn and In–Ga–Zn oxides read 0.45 to 0.75, and no oxide of Hf or Zr could be checked. Other temperatures are nearly unchecked, and the cold values can be much lower still, as Si₃N₄'s was at 100 K.", "at_300_k_w_per_m_k": 0.798, "along_x_y_and_z_at_300_k_w_per_m_k": [0.772, 0.802, 0.819], "by_temperature_w_per_m_k": {"100 K": 0.356, "150 K": 0.507, "200 K": 0.631, "250 K": 0.726, "300 K": 0.798, "400 K": 0.891, "500 K": 0.944, "600 K": 0.977}}, "dielectric_response": {"method": "Perturbation theory in r²SCAN+rVV10 by our DFT code, on a shifted 2×2×2 mesh, with the ions' part from the harmonic modes at Γ. One soft mode can dominate that part in a cell.", "known_error": "These weren't themselves checked against measurements. In 356 oxide cells both constants were a median 2% above those of a method in VASP, whose static constant erred by about 25% against measured oxides. That one was 1.6 to 1.8 times too high for five of nine films with much La or Zr, and only 0.4 to 0.6 of the four highest measured constants, those of Nb₂O₅, SrTa₂O₆, LaLuO₃ and a bismuth borate.", "electronic_dielectric_constant": 5.33, "static_dielectric_constant": 23.9, "mean_born_charges_e": {"Al": 2.92, "Hf": 4.9, "N": -3.06, "O": -2.59, "Si": 3.44}}, "run_times": ["r²SCAN+rVV10 relaxation, perturbation theory with a field and Allen–Feldman sums in our DFT code (96 atoms): 694 s on 16 vCPUs (AMD EPYC)."]}